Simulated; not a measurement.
{"series": "Responses to fields and strains: ZrO2 with 1 Y on cation sites, 1 X on cation sites and 1 anion vacancy, in a cell of 32 formula units, stress-free", "what_changes": "the element X", "about": "These values are gathered from the members' own records, and the series may have further members that aren't given here. A pair of members is compared in the methods that have both. The methods disagree on it if two put it in opposite orders, each by more than any stated margin, and it's otherwise too close to tell if one is within that margin. Signs are counted likewise. A percentage is null where the mean size is within the margin. Agreement between methods doesn't show that they're right.", "quantities": [{"quantity": "the polar phase's mean static permittivity", "methods_and_checks": ["DFT, for one domain at 0 K, from structures that the learned potential PET-MAD proposed. Each functional has its own relaxations. Against measurements, the static permittivity of stress-free cells in r²SCAN+rVV10 had errors of −31 to +145% (8 values) in HfO2 and its alloys and −11 to +27% (6 values) in ZrO2 and its alloys."], "members": [{"member": "Gd", "r²SCAN+rVV10": 25.3, "r²SCAN": 26.1, "PBEsol": 26.6, "LDA": 25.0, "HSE06": 25.1}, {"member": "Ga", "r²SCAN+rVV10": 26.3, "r²SCAN": 26.8, "PBEsol": 27.4, "LDA": 26.2, "HSE06": 25.6}, {"member": "Sc", "r²SCAN+rVV10": 24.8, "r²SCAN": 25.6, "PBEsol": 26.1, "LDA": 24.5, "HSE06": 24.5}], "agreement": {"margin": 0.3, "all methods": {"on_each_member's_sign": {"agree": 3, "disagree": 0}, "on_each_pair's_order": {"agree": 3, "disagree": 0}}, "r²SCAN against r²SCAN+rVV10": {"on_each_member's_sign": {"agree": 3, "disagree": 0}, "on_each_pair's_order": {"agree": 3, "disagree": 0}, "mean_difference": 0.7, "mean_absolute_difference_as_percent_of_the_mean_size": 2.7, "mean_absolute_difference_in_changes_between_members_as_percent_of_their_mean_size": 20.0}, "PBEsol against r²SCAN+rVV10": {"on_each_member's_sign": {"agree": 3, "disagree": 0}, "on_each_pair's_order": {"agree": 3, "disagree": 0}, "mean_difference": 1.23, "mean_absolute_difference_as_percent_of_the_mean_size": 4.8, "mean_absolute_difference_in_changes_between_members_as_percent_of_their_mean_size": 13.3}, "LDA against r²SCAN+rVV10": {"on_each_member's_sign": {"agree": 3, "disagree": 0}, "on_each_pair's_order": {"agree": 3, "disagree": 0}, "mean_difference": -0.233, "mean_absolute_difference_as_percent_of_the_mean_size": 0.9, "mean_absolute_difference_in_changes_between_members_as_percent_of_their_mean_size": 13.3}, "HSE06 against r²SCAN+rVV10": {"on_each_member's_sign": {"agree": 3, "disagree": 0}, "on_each_pair's_order": {"agree": 3, "disagree": 0}, "mean_difference": -0.4, "mean_absolute_difference_as_percent_of_the_mean_size": 1.6, "mean_absolute_difference_in_changes_between_members_as_percent_of_their_mean_size": 33.3}}}, {"quantity": "the polar phase's e33, in C/m²", "methods_and_checks": ["DFT, for one domain at 0 K, from structures that the learned potential PET-MAD proposed. Each functional has its own relaxations. Signs are for an axis along the polarisation, as counted from the fluorite structure. This quantity wasn't checked against measurements in HfO2 or ZrO2."], "members": [{"member": "Gd", "r²SCAN+rVV10": -1.59, "r²SCAN": -1.38, "PBEsol": -1.46, "LDA": -1.7, "HSE06": -1.27}, {"member": "Ga", "r²SCAN+rVV10": -1.35, "r²SCAN": -1.18, "PBEsol": -1.26, "LDA": -1.38, "HSE06": -1.06}, {"member": "Sc", "r²SCAN+rVV10": -1.46, "r²SCAN": -1.27, "PBEsol": -1.37, "LDA": -1.6, "HSE06": -1.19}], "agreement": {"margin": 0.015, "all methods": {"on_each_member's_sign": {"agree": 3, "disagree": 0}, "on_each_pair's_order": {"agree": 3, "disagree": 0}}, "r²SCAN against r²SCAN+rVV10": {"on_each_member's_sign": {"agree": 3, "disagree": 0}, "on_each_pair's_order": {"agree": 3, "disagree": 0}, "mean_difference": 0.19, "mean_absolute_difference_as_percent_of_the_mean_size": 13.0, "mean_absolute_difference_in_changes_between_members_as_percent_of_their_mean_size": 16.7}, "PBEsol against r²SCAN+rVV10": {"on_each_member's_sign": {"agree": 3, "disagree": 0}, "on_each_pair's_order": {"agree": 3, "disagree": 0}, "mean_difference": 0.103, "mean_absolute_difference_as_percent_of_the_mean_size": 7.0, "mean_absolute_difference_in_changes_between_members_as_percent_of_their_mean_size": 16.7}, "LDA against r²SCAN+rVV10": {"on_each_member's_sign": {"agree": 3, "disagree": 0}, "on_each_pair's_order": {"agree": 3, "disagree": 0}, "mean_difference": -0.0933, "mean_absolute_difference_as_percent_of_the_mean_size": 6.4, "mean_absolute_difference_in_changes_between_members_as_percent_of_their_mean_size": 45.8}, "HSE06 against r²SCAN+rVV10": {"on_each_member's_sign": {"agree": 3, "disagree": 0}, "on_each_pair's_order": {"agree": 3, "disagree": 0}, "mean_difference": 0.293, "mean_absolute_difference_as_percent_of_the_mean_size": 20.0, "mean_absolute_difference_in_changes_between_members_as_percent_of_their_mean_size": 20.8}}}, {"quantity": "the polar phase's d33 with its plane clamped, in pm/V", "methods_and_checks": ["DFT, for one domain at 0 K, from structures that the learned potential PET-MAD proposed. Each functional has its own relaxations. Signs are for an axis along the polarisation, as counted from the fluorite structure. This quantity wasn't checked against measurements in HfO2 or ZrO2."], "members": [{"member": "Gd", "r²SCAN+rVV10": -4.4, "r²SCAN": -3.76, "PBEsol": -4.13, "LDA": -4.65, "HSE06": -3.32}, {"member": "Ga", "r²SCAN+rVV10": -3.53, "r²SCAN": -3.08, "PBEsol": -3.41, "LDA": -3.57, "HSE06": -2.69}, {"member": "Sc", "r²SCAN+rVV10": -3.9, "r²SCAN": -3.37, "PBEsol": -3.79, "LDA": -4.28, "HSE06": -3.04}], "agreement": {"margin": 0.05, "all methods": {"on_each_member's_sign": {"agree": 3, "disagree": 0}, "on_each_pair's_order": {"agree": 3, "disagree": 0}}, "r²SCAN against r²SCAN+rVV10": {"on_each_member's_sign": {"agree": 3, "disagree": 0}, "on_each_pair's_order": {"agree": 3, "disagree": 0}, "mean_difference": 0.54, "mean_absolute_difference_as_percent_of_the_mean_size": 13.7, "mean_absolute_difference_in_changes_between_members_as_percent_of_their_mean_size": 21.8}, "PBEsol against r²SCAN+rVV10": {"on_each_member's_sign": {"agree": 3, "disagree": 0}, "on_each_pair's_order": {"agree": 3, "disagree": 0}, "mean_difference": 0.167, "mean_absolute_difference_as_percent_of_the_mean_size": 4.2, "mean_absolute_difference_in_changes_between_members_as_percent_of_their_mean_size": 18.4}, "LDA against r²SCAN+rVV10": {"on_each_member's_sign": {"agree": 3, "disagree": 0}, "on_each_pair's_order": {"agree": 3, "disagree": 0}, "mean_difference": -0.223, "mean_absolute_difference_as_percent_of_the_mean_size": 5.7, "mean_absolute_difference_in_changes_between_members_as_percent_of_their_mean_size": 39.1}, "HSE06 against r²SCAN+rVV10": {"on_each_member's_sign": {"agree": 3, "disagree": 0}, "on_each_pair's_order": {"agree": 3, "disagree": 0}, "mean_difference": 0.927, "mean_absolute_difference_as_percent_of_the_mean_size": 23.5, "mean_absolute_difference_in_changes_between_members_as_percent_of_their_mean_size": 27.6}}}, {"quantity": "the tetragonal phase's mean static permittivity", "methods_and_checks": ["DFT, for one domain at 0 K, from structures that the learned potential PET-MAD proposed. Each functional has its own relaxations. Against measurements, the static permittivity of stress-free cells in r²SCAN+rVV10 had errors of −31 to +145% (8 values) in HfO2 and its alloys and −11 to +27% (6 values) in ZrO2 and its alloys."], "members": [{"member": "Gd", "r²SCAN+rVV10": 41.3, "r²SCAN": 47.2, "PBEsol": 43.6, "LDA": 35.9, "HSE06": 44.1}, {"member": "Ga", "r²SCAN+rVV10": 40.4, "r²SCAN": 45.9, "PBEsol": 43.1, "LDA": 35.9, "HSE06": 43.9}, {"member": "Sc", "r²SCAN+rVV10": 43.9, "r²SCAN": 51.1, "PBEsol": 47.3, "LDA": 37.3, "HSE06": 47.8}], "agreement": {"margin": 0.4, "all methods": {"on_each_member's_sign": {"agree": 3, "disagree": 0}, "on_each_pair's_order": {"agree": 2, "disagree": 0, "too_close_to_tell": 1}}, "r²SCAN against r²SCAN+rVV10": {"on_each_member's_sign": {"agree": 3, "disagree": 0}, "on_each_pair's_order": {"agree": 3, "disagree": 0}, "mean_difference": 6.2, "mean_absolute_difference_as_percent_of_the_mean_size": 14.8, "mean_absolute_difference_in_changes_between_members_as_percent_of_their_mean_size": 48.6}, "PBEsol against r²SCAN+rVV10": {"on_each_member's_sign": {"agree": 3, "disagree": 0}, "on_each_pair's_order": {"agree": 3, "disagree": 0}, "mean_difference": 2.8, "mean_absolute_difference_as_percent_of_the_mean_size": 6.7, "mean_absolute_difference_in_changes_between_members_as_percent_of_their_mean_size": 31.4}, "LDA against r²SCAN+rVV10": {"on_each_member's_sign": {"agree": 3, "disagree": 0}, "on_each_pair's_order": {"agree": 2, "disagree": 0, "too_close_to_tell": 1}, "mean_difference": -5.5, "mean_absolute_difference_as_percent_of_the_mean_size": 13.1, "mean_absolute_difference_in_changes_between_members_as_percent_of_their_mean_size": 60.0}, "HSE06 against r²SCAN+rVV10": {"on_each_member's_sign": {"agree": 3, "disagree": 0}, "on_each_pair's_order": {"agree": 2, "disagree": 0, "too_close_to_tell": 1}, "mean_difference": 3.4, "mean_absolute_difference_as_percent_of_the_mean_size": 8.1, "mean_absolute_difference_in_changes_between_members_as_percent_of_their_mean_size": 31.4}}}, {"quantity": "the monoclinic phase's mean static permittivity", "methods_and_checks": ["DFT, for one domain at 0 K, from structures that the learned potential PET-MAD proposed. Each functional has its own relaxations. Against measurements, the static permittivity of stress-free cells in r²SCAN+rVV10 had errors of −31 to +145% (8 values) in HfO2 and its alloys and −11 to +27% (6 values) in ZrO2 and its alloys."], "members": [{"member": "Gd", "r²SCAN+rVV10": 19.4, "r²SCAN": 19.8, "PBEsol": 20.3, "LDA": 19.1, "HSE06": 19.1}, {"member": "Ga", "r²SCAN+rVV10": 19.7, "r²SCAN": 19.9, "PBEsol": 20.5, "LDA": 19.4, "HSE06": 19.2}, {"member": "Sc", "r²SCAN+rVV10": 19.4, "r²SCAN": 19.8, "PBEsol": 20.3, "LDA": 19.1, "HSE06": 19.0}], "agreement": {"margin": 0.2, "all methods": {"on_each_member's_sign": {"agree": 3, "disagree": 0}, "on_each_pair's_order": {"agree": 0, "disagree": 0, "too_close_to_tell": 3}}, "r²SCAN against r²SCAN+rVV10": {"on_each_member's_sign": {"agree": 3, "disagree": 0}, "on_each_pair's_order": {"agree": 0, "disagree": 0, "too_close_to_tell": 3}, "mean_difference": 0.333, "mean_absolute_difference_as_percent_of_the_mean_size": 1.7, "mean_absolute_difference_in_changes_between_members_as_percent_of_their_mean_size": 66.7}, "PBEsol against r²SCAN+rVV10": {"on_each_member's_sign": {"agree": 3, "disagree": 0}, "on_each_pair's_order": {"agree": 0, "disagree": 0, "too_close_to_tell": 3}, "mean_difference": 0.867, "mean_absolute_difference_as_percent_of_the_mean_size": 4.4, "mean_absolute_difference_in_changes_between_members_as_percent_of_their_mean_size": 33.3}, "LDA against r²SCAN+rVV10": {"on_each_member's_sign": {"agree": 3, "disagree": 0}, "on_each_pair's_order": {"agree": 2, "disagree": 0, "too_close_to_tell": 1}, "mean_difference": -0.3, "mean_absolute_difference_as_percent_of_the_mean_size": 1.5, "mean_absolute_difference_in_changes_between_members_as_percent_of_their_mean_size": 0.0}, "HSE06 against r²SCAN+rVV10": {"on_each_member's_sign": {"agree": 3, "disagree": 0}, "on_each_pair's_order": {"agree": 0, "disagree": 0, "too_close_to_tell": 3}, "mean_difference": -0.4, "mean_absolute_difference_as_percent_of_the_mean_size": 2.1, "mean_absolute_difference_in_changes_between_members_as_percent_of_their_mean_size": 66.7}}}]}